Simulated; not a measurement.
{"formula": "MgCu5Zn4", "space_group": "P4/mmm", "property": "plasma frequency and Fermi velocity", "method": {"name": "r²SCAN", "program": "The DFT code and BoltzTraP2 26.3.1", "known_error": "In our tests on 28 metals, its plasma frequencies missed the measured ones by 13% in the median and were mostly too high, most of all in the magnets Fe and FeSn, at 1.7 and 2.6 times the measured."}, "notes": ["BoltzTraP2 interpolated the bands from 13580 irreducible k-points. The sums over the Fermi surface are at 300 K, without spin–orbit coupling. The plasma frequency is Drude's, unscreened. All electrons are taken to have one mean free path λ, which isn't calculated. Correlations that make electrons heavier are left out."], "values": {"plasma_frequency_eV": 8.77, "rms_fermi_velocity_1e5_m_per_s": 12.5, "resistivity_times_mean_free_path_1e-16_ohm_m2": 8.13, "lowest_plasma_frequency_eV": 8.04, "highest_plasma_frequency_eV": 9.11, "resistivity_times_mean_free_path_along_best_axis_1e-16_ohm_m2": 7.51, "resistivity_times_mean_free_path_along_worst_axis_1e-16_ohm_m2": 9.74}, "structure": {"cell": {"a": 2.967, "c": 14.719}, "sites": [["Mg", "1a", 0, 0, 0], ["Cu", "1d", 0.5, 0.5, 0.5], ["Cu", "2h", 0.5, 0.5, 0.1168], ["Cu", "2h", 0.5, 0.5, 0.3071], ["Zn", "2g", 0, 0, 0.2098], ["Zn", "2g", 0, 0, 0.4036]], "relaxed_in": "r²SCAN", "starting_structure": "a calculated one from the Alexandria database"}, "ground_state": {"method": "r²SCAN", "program": "dft", "energy_above_hull_meV_per_atom": 33, "magnetic_order": "none"}, "notes_on_the_results": {"notes": ["The plasma frequency is 9.11 eV in the ab plane and 8.04 along c, with a root mean square of 8.77. On their own k-mesh, these sums have 0.24 states per eV and atom at the Fermi level.", "The resistivity times λ is 7.51 × 10⁻¹⁶ Ω m² in the ab plane and 9.74 along c, with a harmonic mean of 8.13."]}, "run_times": {"this_property": ["r²SCAN single point with band energies (10 atoms, 507 k-points, bands at 77 k-points): 19 s on 4 vCPUs (AMD EPYC).", "r²SCAN single point with band energies, 30 runs (10 atoms, 507 k-points): from 9 s (bands at 162 k-points) to 26 s (bands at 1,132 k-points) on 16 vCPUs (AMD EPYC), summing to 9.5 min.", "BoltzTraP2, band interpolation and Boltzmann transport, 5 runs (10 atoms, 6 bands): from 14 s (77 irreducible k-points) to 62 s (2,530 irreducible k-points) on 4 vCPUs (AMD EPYC), summing to 2.3 min.", "BoltzTraP2, band interpolation and Boltzmann transport, 2 runs (10 atoms, 6 bands): 3.8 min (6,672 irreducible k-points) and 15 min (13,580 irreducible k-points) on 32 vCPUs.", "Together these used 13 vCPU-hours."]}}